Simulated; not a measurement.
{"formula": "Zn2Ge3O8", "space_group": "P4_332", "property": "Raman spectrum", "method": {"name": "harmonic modes at Γ, from force constants, Born charges and Raman tensors by perturbation theory in r²SCAN, with Placzek's formula for a powder's areas at 532 nm and 300 K, off resonance", "program": "The DFT code, with our own scripts for the modes, their symmetries and their areas", "known_error": "In our tests on 40 insulators, half of 110 measured Raman lines were met within 1.4%, and nine in ten within 7%; the line of largest area was the one that is measured strongest in 8 of 10 crystals (whose spectra we took from memory), and no efficiency was set against a measured one."}, "notes": ["Strongest means of largest area. Widths aren't calculated, and a narrow line may stand taller.", "Only a few kinds of bond are examined in naming a mode's motion, so it may also stretch others.", "The remaining notes are on the crystal's structure and ground state.", "The gap in r²SCAN is typically 20 to 30% too narrow, by our tests."], "caution": "Some of these results are doubtful; see the notes after them.", "values": {"lines_allowed_by_symmetry": 38, "strongest_line_cm-1": 770, "strongest_line_percent_of_area": 39, "strongest_line_efficiency_1e-9_per_cm_per_sr": 81, "total_efficiency_1e-9_per_cm_per_sr": 210, "lines": [{"frequency_cm-1": 113, "symmetry": "A1", "area_percent_of_strongest": 19, "kinetic_energy_and_motion": "Zn 55%, Ge 33%"}, {"frequency_cm-1": 114, "symmetry": "E", "area_percent_of_strongest": "<1", "kinetic_energy_and_motion": "Ge 52%, Zn 30%, O 18%"}, {"frequency_cm-1": 124, "symmetry": "T2", "area_percent_of_strongest": "<1", "kinetic_energy_and_motion": "Zn 56%, Ge 31%"}, {"frequency_cm-1": 145, "symmetry": "E", "area_percent_of_strongest": "<1", "kinetic_energy_and_motion": "Zn 59%, Ge 27%"}, {"frequency_cm-1": 161, "symmetry": "T2", "area_percent_of_strongest": "<1", "kinetic_energy_and_motion": "Ge 50%, Zn 36%"}, {"frequency_cm-1": 165, "symmetry": "E", "area_percent_of_strongest": "<1", "kinetic_energy_and_motion": "Zn 55%, Ge 34%"}, {"frequency_cm-1": 167, "symmetry": "T2", "area_percent_of_strongest": "<1", "kinetic_energy_and_motion": "Zn 70%, Ge 20%"}, {"frequency_cm-1": 190, "symmetry": "T2", "area_percent_of_strongest": "<1", "kinetic_energy_and_motion": "Zn 54%, Ge 39%"}, {"frequency_cm-1": 204, "symmetry": "T2", "area_percent_of_strongest": 1, "kinetic_energy_and_motion": "Ge 58%, Zn 22%, O 21%"}, {"frequency_cm-1": 238, "symmetry": "A1", "area_percent_of_strongest": 83, "kinetic_energy_and_motion": "Zn 38%, Ge 33%, O 28%"}, {"frequency_cm-1": 251, "symmetry": "T2", "area_percent_of_strongest": "<1", "kinetic_energy_and_motion": "O 47%, Ge 27%, Zn 26%"}, {"frequency_cm-1": 252, "symmetry": "E", "area_percent_of_strongest": "<1", "kinetic_energy_and_motion": "O 77%, Ge 19%"}, {"frequency_cm-1": 270, "symmetry": "E", "area_percent_of_strongest": "<1", "kinetic_energy_and_motion": "Ge 70%, O 27%"}, {"frequency_cm-1": 284, "symmetry": "T2", "area_percent_of_strongest": "<1", "kinetic_energy_and_motion": "O 72%, Ge 23%"}, {"frequency_cm-1": 295, "symmetry": "E", "area_percent_of_strongest": "<1", "kinetic_energy_and_motion": "O 62%, Ge 23%, Zn 15%"}, {"frequency_cm-1": 310, "symmetry": "T2", "area_percent_of_strongest": "<1", "kinetic_energy_and_motion": "O 75%"}, {"frequency_cm-1": 319, "symmetry": "E", "area_percent_of_strongest": 3, "kinetic_energy_and_motion": "Ge 36%, O 35%, Zn 29%"}, {"frequency_cm-1": 357, "symmetry": "T2", "area_percent_of_strongest": "<1", "kinetic_energy_and_motion": "Ge 64%, O 30%"}, {"frequency_cm-1": 395, "symmetry": "A1", "area_percent_of_strongest": 23, "kinetic_energy_and_motion": "O 79%"}, {"frequency_cm-1": 406, "symmetry": "T2", "area_percent_of_strongest": 1, "kinetic_energy_and_motion": "O 71%, Ge 26%"}, {"frequency_cm-1": 410, "symmetry": "E", "area_percent_of_strongest": 4, "kinetic_energy_and_motion": "O 90%; stretches Ge–O"}, {"frequency_cm-1": 442, "symmetry": "E", "area_percent_of_strongest": 2, "kinetic_energy_and_motion": "O 91%; stretches Ge–O"}, {"frequency_cm-1": 468, "symmetry": "T2", "area_percent_of_strongest": 1, "kinetic_energy_and_motion": "O 91%; stretches Ge–O"}, {"frequency_cm-1": 485, "symmetry": "T2", "area_percent_of_strongest": "<1", "kinetic_energy_and_motion": "O 94%; stretches Ge–O"}, {"frequency_cm-1": 526, "symmetry": "T2", "area_percent_of_strongest": "<1", "kinetic_energy_and_motion": "O 87%; stretches Ge–O"}, {"frequency_cm-1": 551, "symmetry": "A1", "area_percent_of_strongest": "<1", "kinetic_energy_and_motion": "O 90%; stretches Ge–O"}, {"frequency_cm-1": 572, "symmetry": "A1", "area_percent_of_strongest": "<1", "kinetic_energy_and_motion": "O 92%; stretches Ge–O"}, {"frequency_cm-1": 583, "symmetry": "E", "area_percent_of_strongest": "<1", "kinetic_energy_and_motion": "O 94%; stretches Ge–O"}, {"frequency_cm-1": 613, "symmetry": "T2", "area_percent_of_strongest": 2, "kinetic_energy_and_motion": "O 92%; stretches Ge–O"}, {"frequency_cm-1": 622, "symmetry": "E", "area_percent_of_strongest": 2, "kinetic_energy_and_motion": "O 92%; stretches Ge–O"}, {"frequency_cm-1": 630, "symmetry": "T2", "area_percent_of_strongest": "<1", "kinetic_energy_and_motion": "O 95%; stretches Ge–O"}, {"frequency_cm-1": 661, "symmetry": "T2", "area_percent_of_strongest": "<1", "kinetic_energy_and_motion": "O 97%; stretches Ge–O"}, {"frequency_cm-1": 677, "symmetry": "E", "area_percent_of_strongest": 4, "kinetic_energy_and_motion": "O 93%; stretches Ge–O and Zn–O"}, {"frequency_cm-1": 723, "symmetry": "T2", "area_percent_of_strongest": "<1", "kinetic_energy_and_motion": "O 93%; stretches Ge–O"}, {"frequency_cm-1": 731, "symmetry": "E", "area_percent_of_strongest": "<1", "kinetic_energy_and_motion": "O 96%; stretches Ge–O"}, {"frequency_cm-1": 745, "symmetry": "T2", "area_percent_of_strongest": 1, "kinetic_energy_and_motion": "O 94%; stretches Ge–O"}, {"frequency_cm-1": 757, "symmetry": "T2", "area_percent_of_strongest": 3, "kinetic_energy_and_motion": "O 97%; stretches Zn–O and Ge–O"}, {"frequency_cm-1": 770, "symmetry": "A1", "area_percent_of_strongest": 100, "kinetic_energy_and_motion": "O 99%; stretches Zn–O and Ge–O"}], "optical_modes_by_where_symmetry_allows_them": {"Raman": "6A1 + 13E + 19T2", "infrared": "19T1", "neither Raman nor infrared": "7A2"}, "mean_electronic_permittivity": 3.68}, "structure": {"cell": {"a": 8.217}, "sites": [["Zn", "8c", 0.0026, 0.0026, 0.0026], ["Ge", "12d", 0.125, 0.3714, 0.8786], ["O", "8c", 0.3877, 0.3877, 0.3877], ["O", "24e", 0.0986, 0.1394, 0.3959]], "relaxed_in": "r²SCAN", "starting_structure": "a calculated one from the Materials Project"}, "ground_state": {"method": "r²SCAN", "program": "dft", "energy_above_hull_meV_per_atom": 5, "magnetic_order": "none"}, "notes_on_the_results": {"notes": ["The line at 238 cm⁻¹ is 83% as strong as the strongest, so a small error could make them change places.", "In the vibration at 770 cm⁻¹, with the largest move of an atom taken as 0.1 Å, the first-order changes of length include +0.05 to +0.07 Å for Ge–O (1.82 to 1.98 Å long, and changing most at 1.82) and −0.10 Å for Zn–O (1.94 to 2.00 Å long).", "For the three strongest lines, the sites with at least 15% of the kinetic energy are: O2 (75%) and O1 (24%) in the A1 line at 770 cm⁻¹; Zn (38%), Ge (33%) and O2 (28%) in the A1 line at 238 cm⁻¹; O2 (72%) in the A1 line at 395 cm⁻¹. An element's sites are numbered in the structure's order.", "A separate calculation of its harmonic spectrum, by frozen waves, found no imaginary mode at its own wavevectors."]}, "run_times": {"this_property": ["r²SCAN DFPT Γ-point phonons, permittivity and Born charges with their ground state (52 atoms, 3×3×3 k-mesh, further k-points of its own for the field's response): 7 s on one H100 GPU.", "r²SCAN DFPT Raman tensors and χ⁽²⁾ with their ground state (52 atoms, 2×2×2 k-mesh, 3×3×3 k-mesh for the density and further k-points of its own for the field's response): 3.3 min on 16 vCPUs (AMD EPYC).", "Together these used 53 vCPU-minutes and 7 s of an H100."]}}